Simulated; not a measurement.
{"material": "amorphous As₄₂Ge₁₃Te₂₅Se₂₀", "nominal_atomic_percent": {"As": 42.0, "Ge": 13.0, "Se": 20.0, "Te": 25.0}, "how_its_cells_were_made": "A learned potential (a NEP) cooled 6 melts of about 100 atoms (starting temperature 1200 K) at 0.7 K/ps, under 0.3 GPa, and another, PET-MAD, annealed them. VASP, in r²SCAN+rVV10 without spin, then relaxed each glass's atoms and volume at 0 K. The melts were cooled under a load, which was chosen to bring six trial glasses near their measured densities. So fast a quench leaves more disorder than a real glass has, and the composition may really crystallise or unmix.", "cell": "Number 2 of 6. One cell's values scatter about the glass's.", "atoms_in_the_cell": {"As": 42, "Ge": 13, "Se": 20, "Te": 25}, "structure": {"method": "A learned potential's quench, last relaxed in r²SCAN+rVV10 by our DFT code.", "cubic_cell_side_angstrom": 14.4, "positions_angstrom": {"As": [[4.4, 1.34, 7.66], [13.13, 12.43, 0.54], [4.64, 10.24, 9.52], [12.58, 9.88, 6.97], [1.96, 2.06, 2.97], [4.32, 13.94, 4.34], [9.28, 11.6, 0.97], [9.34, 1.73, 13.76], [3.65, 1.16, 13.87], [5.51, 0.78, 10.89], [11.23, 7.49, 10.36], [7.18, 9.89, 12.99], [11.31, 5.75, 3.04], [1.78, 1.62, 6.59], [4.36, 1.45, 2.82], [13.32, 0.41, 14.36], [8.67, 2.29, 11.36], [5.65, 13.86, 8.73], [10.56, 8.79, 5.9], [2.44, 2.26, 10.44], [6.41, 13.5, 13.4], [9.11, 12.4, 7.2], [0.79, 13.28, 13.89], [3.23, 0.21, 11.62], [13.55, 8.2, 8.52], [6.94, 12.84, 5.94], [10.29, 12.68, 4.97], [9.4, 9.42, 14.08], [2.96, 8.81, 8.34], [1.58, 2.56, 13.88], [13.17, 2.17, 10.97], [14.1, 9.2, 4.92], [12.29, 0.16, 12.1], [4.73, 2.79, 9.64], [2.37, 3.45, 5.03], [12.0, 1.36, 8.92], [0.54, 5.44, 1.72], [8.17, 13.33, 3.79], [4.77, 3.31, 4.42], [6.88, 11.58, 0.43], [2.44, 3.89, 1.39], [2.78, 3.96, 12.21]], "Ge": [[1.54, 11.41, 2.91], [12.94, 3.16, 7.47], [8.41, 13.06, 12.07], [8.96, 1.26, 4.13], [6.01, 7.48, 4.05], [3.63, 7.74, 12.15], [8.62, 10.01, 6.91], [11.8, 6.15, 13.46], [6.09, 7.27, 0.69], [9.38, 3.72, 6.52], [7.23, 6.47, 7.12], [2.52, 8.21, 1.25], [10.83, 3.76, 1.59]], "Se": [[11.46, 4.87, 6.67], [1.77, 10.31, 5.03], [6.68, 10.46, 5.56], [4.84, 3.18, 13.21], [8.78, 3.88, 0.32], [6.02, 2.16, 6.13], [8.0, 4.52, 8.29], [4.67, 9.16, 1.22], [5.74, 5.64, 2.33], [0.97, 10.0, 1.08], [7.22, 0.98, 0.28], [8.32, 7.95, 1.29], [2.15, 13.89, 5.41], [10.26, 12.79, 13.52], [7.82, 11.07, 10.97], [8.98, 0.14, 10.3], [13.19, 6.71, 11.61], [1.91, 7.01, 13.68], [8.34, 6.76, 5.03], [1.99, 6.86, 3.13]], "Te": [[3.78, 10.33, 12.03], [10.91, 3.53, 10.58], [10.59, 10.29, 3.82], [13.4, 13.83, 7.38], [3.48, 12.37, 8.57], [11.08, 1.34, 2.55], [3.23, 6.66, 9.82], [0.24, 7.03, 6.47], [3.82, 12.41, 2.25], [12.09, 7.53, 1.3], [14.35, 13.1, 11.37], [11.61, 11.6, 8.92], [12.69, 3.81, 14.14], [13.59, 4.62, 3.78], [5.84, 6.47, 12.62], [14.02, 13.15, 2.91], [13.62, 1.5, 5.47], [4.8, 6.34, 6.29], [7.93, 8.35, 8.83], [9.77, 1.18, 6.65], [0.54, 4.44, 8.35], [12.01, 9.96, 11.09], [0.91, 9.89, 9.53], [8.26, 3.87, 4.16], [9.53, 6.61, 12.25]]}}, "density": {"method": "The volume that VASP's r²SCAN+rVV10 gave after the learned potential's quench.", "known_error": "It was about 4% under the measured density in 32 chalcogenide glasses and films.", "g_per_cm3": 4.93}, "thermal_conductivity": {"method": "Calculated by the harmonic theory of Allen and Feldman, in r²SCAN+rVV10 without spin, by our plane-wave PAW DFT code. That relaxed the cell's atoms again at its volume, to 0.003 eV/Å, and found its force constants by perturbation theory, at 300 eV and Γ. They were interpolated to 4×4×4 wavevectors. The long-ranged forces of the Born charges are left out in this cell, where the filled and empty levels at that k-point, which may be a defect's, lie within 0.5 eV, and the levels there are smeared by 0.05 eV. A mode's diffusivity sums its couplings to the others by the heat flux, and we gave that sum's delta function a Gaussian's standard deviation of 0.38 meV, which is four spacings of the lower half of the modes. The modes have Bose–Einstein statistics, and the structure is frozen at every temperature. Anharmonicity, the long free paths of sound waves, any electrons' heat and a film's interfaces are left out.", "known_error": "It usually reads low, and it failed its check on changes. For about 35 chalcogenide glasses and films at room temperature, it gave a median of about 0.75 of the measured value, and 0.6 to 1.15 for eight in ten. Most bulk selenides read about 0.7, as did Ge₂Sb₂Te₅, the best-measured film, while one laboratory's films and two Te-rich glasses mostly read high. It followed the changes among bulk Ge–Ga–Se glasses, but among like tellurides it did worse than assuming none. Other temperatures are unchecked, and many such glasses soften or crystallise below 600 K.", "at_300_k_w_per_m_k": 0.135, "along_x_y_and_z_at_300_k_w_per_m_k": [0.116, 0.151, 0.137], "by_temperature_w_per_m_k": {"100 K": 0.124, "150 K": 0.13, "200 K": 0.133, "250 K": 0.134, "300 K": 0.135, "400 K": 0.135, "500 K": 0.136, "600 K": 0.136}}, "run_times": ["r²SCAN+rVV10 relaxation, perturbation theory and Allen–Feldman sums in our DFT code (100 atoms): 975 s on 16 vCPUs (AMD EPYC)."]}